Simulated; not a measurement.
{"formula": "FeRuP4", "space_group": "P2/m", "property": "lattice thermal conductivity", "of": {"temperature_K": 300}, "method": {"name": "the phonons' Boltzmann equation with three-phonon, four-phonon and isotope scattering, and wave-like tunnelling between branches, on forces from r²SCAN", "program": "The DFT code, phono3py 4.13 and FourPhonon 1.3, with our own scripts for the force constants", "known_error": "In our test of r²SCAN near 300 K on 44 crystals that are bonded in three dimensions, it lay typically 13% above single crystals' measured values and 50% above polycrystals', and one in ten was off by a factor of 2."}, "notes": ["Fe and Ru are ordered here on sites with like surroundings, over which a real sample may mix them at random. The conductivity is the ordered model's. Scattering by disorder is left out, so the disordered alloy's may be several times lower, above all where it mixes unlike masses.", "The conductivity is a mean over directions, for the perfect lattice as it is at 0 K, whether or not that survives to this temperature.", "The force constants were fitted to the forces in 244 randomly displaced supercells, with Born charges found by perturbation theory with r²SCAN.", "The strongest bonds set the cubic forces' share, which says little of a loosely held atom.", "The carriers' medians are weighted by the heat that each mode carries, and that of the free path needn't be the product of the other two. These medians follow whichever modes still carry the heat, so more scattering can raise them.", "Branches are counted from the lowest at each wavevector.", "The phonons' mesh has 2,079 wavevectors, and a listed mode's share of the heat is that of all its equivalent wavevectors together. The modes nearest Γ also stand for the longer waves that the mesh misses, so their shares, and those of the lowest frequencies, depend on the mesh.", "The grains' walls are taken to scatter every phonon. The values by axis within one grain include tunnelling.", "An element's sites are numbered in the order in which the structure lists them.", "Wavevectors q are in the reciprocal axes of the conventional cell.", "The remaining notes are on the crystal's structure and ground state.", "r²SCAN puts the magnetic metals Cr, Fe and Co too low in energy beside many of their compounds, so one that has been made can seem unstable, most of all where that element is among its competing phases."], "caution": "The crystal's structure or ground state is in some doubt; see the notes after the results.", "structure": {"cell": {"a": 5.023, "b": 2.82, "c": 5.771, "beta": 90.04}, "sites": [["Fe", "1a", 0, 0, 0], ["Ru", "1h", 0.5, 0.5, 0.5], ["P", "2m", 0.1584, 0, 0.6349], ["P", "2n", 0.3247, 0.5, 0.1221]], "relaxed_in": "r²SCAN", "starting_structure": "a calculated one from the Open Quantum Materials Database"}, "values": {"conductivity_W_per_m_K": 44, "conductivity_by_axis_W_per_m_K": {"a": 42, "b": 48, "c": 41}, "isotopically_pure_conductivity_W_per_m_K": 47, "conductivity_in_100_nm_grains_W_per_m_K": 25, "conductivity_by_axis_within_one_100_nm_grain_W_per_m_K": {"a": 22, "b": 30, "c": 22}, "frequency_below_which_heat_is_carried_in_100_nm_grains_cm-1": {"50%": 188, "90%": 317}, "percent_of_heat_by_the_lowest_three_branches_in_100_nm_grains": 58, "lattice_thermal_diffusivity_mm2_per_s": 18, "isochoric_heat_capacity_MJ_per_m3_K": 2.49, "heat_carriers": {"median_free_path_nm": 60, "median_speed_km_per_s": 4.2, "median_lifetime_ps": 15, "percent_of_heat_capacity_that_carries_half_the_heat": 3.0}, "frequency_below_which_heat_is_carried_cm-1": {"50%": 141, "90%": 294}, "percent_of_heat_by_frequency_cm-1": {"0 to 50": 13, "50 to 100": 20, "100 to 150": 21, "150 to 200": 16, "200 to 250": 12, "250 to 300": 9, "300 to 350": 6, "over 350": 3}, "percent_of_heat_by_branch": {"1": 26, "2": 21, "3": 24, "4": 7, "5": 5, "6": 3, "7 to 18": 13}, "modes_that_carry_the_most_heat": [{"branch": 3, "at": "q = (1/11, 0, 0)", "equivalent_wavevectors": 2, "frequency_cm-1": 51, "speed_km_per_s": 8.4, "lifetime_ps": 120, "percent_of_heat": 1.8}, {"branch": 1, "at": "q = (0, 0, 1/9)", "equivalent_wavevectors": 2, "frequency_cm-1": 28, "speed_km_per_s": 4.3, "lifetime_ps": 340, "percent_of_heat": 1.4}, {"branch": 3, "at": "q = (0, 1/21, 0)", "equivalent_wavevectors": 2, "frequency_cm-1": 42, "speed_km_per_s": 7.5, "lifetime_ps": 120, "percent_of_heat": 1.3}, {"branch": 1, "at": "q = (0, 1/21, 0)", "equivalent_wavevectors": 2, "frequency_cm-1": 24, "speed_km_per_s": 4.3, "lifetime_ps": 350, "percent_of_heat": 1.2}, {"branch": 1, "at": "q = (1/11, 1/21, 0)", "equivalent_wavevectors": 4, "frequency_cm-1": 38, "speed_km_per_s": 4.6, "lifetime_ps": 160, "percent_of_heat": 1.2}, {"branch": 3, "at": "q = (0, 1/21, 1/9)", "equivalent_wavevectors": 4, "frequency_cm-1": 67, "speed_km_per_s": 8.0, "lifetime_ps": 51, "percent_of_heat": 1.2}, {"branch": 3, "at": "q = (0, 0, 1/9)", "equivalent_wavevectors": 2, "frequency_cm-1": 58, "speed_km_per_s": 8.9, "lifetime_ps": 56, "percent_of_heat": 1.0}, {"branch": 3, "at": "q = (1/11, 1/21, 0)", "equivalent_wavevectors": 4, "frequency_cm-1": 72, "speed_km_per_s": 8.5, "lifetime_ps": 32, "percent_of_heat": 0.8}], "heat_capacity_weighted_anharmonic_linewidth_percent_of_frequency": 0.29, "cubic_forces_at_classical_thermal_displacements_percent_of_harmonic": 11, "four_phonon_percent_of_heat_carrying_phonons_scattering": 3, "tunnelling_percent_of_conductivity": 0}, "ground_state": {"method": "r²SCAN", "program": "dft", "energy_above_hull_meV_per_atom": 22, "magnetic_order": "none"}, "notes_on_the_results": {"notes": ["The conductivity would be 4% higher without four-phonon scattering, and 2% lower in the relaxation-time approximation.", "Our own correction for the longest sound waves, which phono3py's mesh samples poorly, gives 8% of the conductivity.", "By the fitted force constants, the lowest optical mode at Γ is 211 cm⁻¹, moving the atoms mostly along b, with 56% of its kinetic energy on P (45% on P2 and 11% on P1), 29% on Ru and 15% on Fe; and the lowest mode of the waves that double the cell, at q = (1/2, 1/2, 0), is 112 cm⁻¹, with 66% of its kinetic energy on Ru and 31% on P (16% on P1 and 16% on P2). A mode can be low because its atoms are heavy, so these shares needn't show which atom is held most loosely.", "A separate calculation of its harmonic spectrum, by frozen waves, found no imaginary mode at its own wavevectors.", "The remaining notes are on the crystal's structure and ground state.", "In r²SCAN, a gap as narrow as this crystal's is often half the real one, or less."]}, "run_times": {"this_property": ["Drawing of randomly displaced supercells: 2 s on 4 vCPUs (AMD EPYC).", "r²SCAN single point, 14 runs (30 atoms): from 6 s (24 k-points) to 11 s (40 k-points) on 16 vCPUs (AMD EPYC), summing to 2.0 min.", "r²SCAN single point, 234 runs: from 8 s (18 atoms, 3×3×3 k-mesh) to 32 s (30 atoms, 18 k-points) on 4 vCPUs (AMD EPYC), summing to 56 min.", "r²SCAN DFPT permittivity and Born charges with their ground state (6 atoms, 252 k-points, further k-points of its own for the field's response): 15 s on 16 vCPUs (AMD EPYC).", "phono3py and FourPhonon, phonon Boltzmann transport with three-phonon scattering and randomly sampled four-phonon processes, after a fit of force constants to given forces (6 atoms, 2,079 three-phonon q-points): 7.7 min on 16 vCPUs (AMD EPYC).", "Together these used 6.4 vCPU-hours."]}}